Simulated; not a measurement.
{"formula": "CoP3", "space_group": "Im-3", "property": "relaxed structure and ground state", "method": {"name": "r²SCAN+rVV10", "program": "dft", "in_general": "The crystal is relaxed with density functional theory in a plane-wave PAW code, using r²SCAN+rVV10, with spin. That is r²SCAN, a meta-GGA functional, with the nonlocal rVV10 term for dispersion forces. DFT starts from a learned potential's guess (PET-MAD or PET-OMat) where that lies near the starting structure, and from the starting structure too where the guess goes far. A few collinear magnetic orders are tried wherever a moment survives, and the relaxation keeps the starting symmetry unless such an order lowers it. All this is at 0 K, for perfectly ordered crystals, without zero-point energy, spin–orbit coupling or a Hubbard U.", "caveats": ["r²SCAN puts the magnetic metals Cr, Fe and Co too low in energy beside many of their compounds, so one that has been made can seem unstable, most of all where that element is among its competing phases. In our tests, the formation energies of CoSb, Co₂P, Zr₂Co, HfCo₂, FeGe, FeSi and Cr₃Si lay about 0.1 to 0.2 eV per atom above measured ones, but those of Pt's alloys with Cr or Fe (CrPt₃, FePt, FePt₃ and Fe₃Pt) lay about as far below."]}, "notes": ["r²SCAN puts the magnetic metals Cr, Fe and Co too low in energy beside many of their compounds, so one that has been made can seem unstable, most of all where that element is among its competing phases. In our tests, the formation energies of CoSb, Co₂P, Zr₂Co, HfCo₂, FeGe, FeSi and Cr₃Si lay about 0.1 to 0.2 eV per atom above measured ones, but those of Pt's alloys with Cr or Fe (CrPt₃, FePt, FePt₃ and Fe₃Pt) lay about as far below."], "structure": {"cell": {"a": 7.675}, "sites": [["Co", "8c", 0.25, 0.25, 0.25], ["P", "24g", 0, 0.1456, 0.3476]], "relaxed_in": "r²SCAN+rVV10", "starting_structure": "a measured one from the Crystallography Open Database", "before_relaxation": {"space_group": "Im-3", "cell": {"a": 7.711}, "sites": [["Co", "8c", 0.25, 0.25, 0.25], ["P", "24g", 0, 0.1451, 0.349]]}}, "values": {"volume_Å3_per_atom": 14.13, "density_g_per_cm3": 4.46, "formation_energy_eV_per_atom": -0.527, "cohesive_energy_eV_per_atom": 4.43, "band_gap_eV": 0.0, "magnetic_order": "none"}, "measured": ["Measured at an unlisted temperature: a = 7.711 Å (Jeitschko et al., Zeitschrift für anorganische und allgemeine Chemie 626, 1112, 2000; COD 1526482). The relaxed volume is 1.4% smaller. In the measured cell, the relaxed fractional coordinates put every atom within 0.02 Å of its measured place."], "notes_on_the_results": {"notes": ["Relaxed CoP₃: space group Im-3, 16 atoms in the primitive cell, 14.13 Å³ per atom, 4.46 g/cm³", "Neighbours: Co has 6 P at 2.21 Å [CoP₆ octahedron, angles 84 to 96°]. P has 2 Co at 2.21 Å and 2 P at 2.24 and 2.34 Å. The shortest Co–Co distance is 3.84 Å.", "Formation energy: −0.527 eV per atom, from ferromagnetic fcc Co (space group Fm-3m, lower in r²SCAN+rVV10 than its usual form) and black P (space group Cmce; measured enthalpies start from red P or else from white P, which lies higher).", "Cohesive energy: 4.43 eV per atom, from free atoms. The elements' own are Co 4.99, P 3.55. The calculated values leave out spin–orbit coupling.", "Magnetism: no moments. No lower state came from starting with parallel spins.", "Band gap (r²SCAN+rVV10): none, as the valence and conduction bands overlap, by at least 0.06 eV. The density of states at the Fermi level, averaged over about 0.1 eV, is under 0.02 per eV per atom."]}, "run_times": {"this_calculation": ["r²SCAN+rVV10 single point, 2 runs (16 atoms): 5 s (6×6×6 k-mesh, light settings) and 21 s (4×4×4 k-mesh, spin-polarised) on 4 vCPUs (AMD EPYC).", "r²SCAN+rVV10 single point, 3 runs (16 atoms): from 4 s (8×8×8 k-mesh) to 10 s (6×6×6 k-mesh, spin-polarised, light settings) on 16 vCPUs (AMD EPYC), summing to 19 s.", "r²SCAN+rVV10 relaxation (16 atoms, 6×6×6 k-mesh, 4 steps): 11 s on 16 vCPUs (AMD EPYC).", "r²SCAN+rVV10 single point with band energies, 2 runs (16 atoms, 6×6×6 k-mesh): 10 s (bands at 57 k-points) and 17 s (bands at 213 k-points) on 16 vCPUs.", "r²SCAN+rVV10 single point with band energies (16 atoms, 6×6×6 k-mesh, bands at 14 k-points): 9 s on 4 vCPUs (AMD EPYC).", "Together these used 18 vCPU-minutes."]}}